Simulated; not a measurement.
{"material": "amorphous Si₅₇B₄₃ at 2.171 g/cm³", "nominal_atomic_percent": {"B": 43.0, "Si": 57.0}, "how_its_cells_were_made": "Learned potentials (NEPs) cooled 6 melts of about 100 atoms (starting temperature 2200 to 2500 K) at 5.1 to 20 K/ps, at the stated density. Of several coolings of each, the amorphous one of lowest energy was annealed by the learned potential PET-MAD. The amorphous ones were 6 from NEP89. VASP, in r²SCAN+rVV10 without spin, then relaxed each glass's atoms at 0 K. Springs hindered gas molecules from forming while it was hot. The density is an input. So fast a quench leaves far more dangling bonds than a real film has, and the composition may really crystallise or unmix.", "cell": "Number 3 of 6. One cell's values scatter about the glass's.", "atoms_in_the_cell": {"B": 42, "Si": 56}, "structure": {"method": "A learned potential's quench, last relaxed in r²SCAN+rVV10 by our DFT code.", "cubic_cell_side_angstrom": 11.574, "positions_angstrom": {"B": [[10.27, 6.92, 10.09], [1.37, 6.54, 1.05], [0.08, 4.11, 4.84], [2.92, 4.22, 6.57], [4.92, 1.28, 8.29], [1.09, 6.53, 2.7], [3.89, 5.27, 7.65], [0.05, 1.78, 2.41], [3.14, 1.59, 8.31], [7.14, 6.58, 0.32], [6.98, 5.82, 1.76], [2.21, 7.92, 0.38], [5.87, 3.06, 8.25], [11.42, 5.19, 7.75], [10.98, 5.4, 9.44], [3.29, 2.34, 1.61], [2.6, 7.66, 10.28], [9.22, 3.61, 6.22], [11.52, 2.52, 3.98], [5.88, 3.61, 6.46], [2.38, 7.65, 2.09], [4.53, 4.77, 6.08], [2.54, 2.43, 6.74], [3.67, 8.56, 9.18], [10.24, 2.06, 1.36], [4.68, 4.45, 9.05], [8.89, 2.17, 7.06], [1.02, 4.73, 9.21], [4.3, 2.64, 9.36], [10.31, 3.86, 3.69], [11.5, 3.13, 0.92], [2.41, 6.25, 11.29], [11.3, 6.5, 1.55], [10.98, 4.17, 6.45], [1.46, 9.02, 10.94], [5.47, 6.27, 0.87], [10.02, 2.19, 3.12], [1.89, 6.1, 9.7], [9.97, 4.7, 5.13], [5.69, 1.8, 6.76], [3.94, 1.13, 6.73], [5.62, 4.99, 7.58]], "Si": [[4.89, 11.31, 3.11], [6.87, 6.77, 8.02], [3.06, 0.32, 1.72], [0.48, 8.83, 7.35], [8.18, 6.53, 10.12], [1.69, 4.94, 3.69], [7.87, 2.65, 8.77], [5.68, 7.89, 4.12], [0.6, 2.3, 5.97], [6.46, 9.54, 2.65], [9.12, 4.28, 9.99], [5.38, 8.79, 8.06], [2.64, 3.68, 8.51], [8.4, 1.1, 3.74], [3.64, 11.12, 5.3], [11.32, 1.18, 9.64], [4.07, 5.17, 4.08], [1.89, 9.61, 9.02], [4.37, 2.92, 11.49], [1.42, 8.51, 3.69], [7.46, 4.37, 5.53], [1.3, 5.37, 6.21], [7.25, 6.09, 3.78], [7.66, 0.95, 10.42], [7.59, 0.96, 6.04], [0.75, 11.47, 2.36], [8.68, 7.76, 6.64], [1.96, 0.37, 9.42], [8.68, 10.35, 3.14], [6.37, 1.65, 2.69], [4.7, 9.66, 10.57], [10.47, 10.2, 1.3], [4.29, 6.98, 2.39], [5.91, 8.34, 0.64], [11.51, 3.39, 10.48], [4.22, 2.75, 5.48], [10.63, 1.16, 7.35], [4.29, 5.25, 11.07], [2.98, 6.97, 8.18], [8.75, 10.11, 5.62], [2.67, 10.72, 11.32], [1.56, 3.21, 2.08], [8.21, 4.48, 0.71], [4.49, 3.01, 3.15], [9.81, 0.61, 11.49], [5.9, 11.24, 9.25], [10.36, 4.62, 1.78], [11.22, 8.07, 0.04], [4.31, 8.85, 5.88], [10.88, 7.6, 3.2], [6.64, 2.45, 0.44], [9.35, 6.6, 4.7], [11.04, 10.64, 6.21], [2.05, 7.71, 5.99], [1.28, 10.77, 4.57], [10.55, 7.15, 8.05]]}}, "density": {"method": "It's an input.", "g_per_cm3": 2.17}, "pressure": {"method": "The static pressure at that density, in r²SCAN+rVV10 by our DFT code.", "known_error": "It was within 1.5 GPa of VASP's in 19 films. It depends on the quench, and isn't a prediction of a deposited film's stress.", "gpa": -6.7}, "thermal_conductivity": {"method": "Calculated by the harmonic theory of Allen and Feldman, in r²SCAN+rVV10 without spin, by our plane-wave PAW DFT code. That relaxed the cell's atoms again at its volume, to 0.003 eV/Å, and found its force constants by perturbation theory, at 500 eV and the k-point (¼, ¼, ¼). They were interpolated to 4×4×4 wavevectors. The long-ranged forces of the Born charges are left out in this cell, where the filled and empty levels at that k-point, which may be a defect's, lie within 0.5 eV, and the levels there are smeared by 0.05 eV. A mode's diffusivity sums its couplings to the others by the heat flux, and we gave that sum's delta function a Gaussian's standard deviation of 1.3 meV, which is four spacings of the lower half of the modes. The modes have Bose–Einstein statistics, and the structure is frozen at every temperature. Anharmonicity, the long free paths of sound waves, any electrons' heat and a film's interfaces are left out.", "known_error": "It failed its check, and can read far too low. For 17 films of silicon nitride, silicon and carbon at room temperature, it gave a median 0.7 of the measured value, and 0.4 to 1.0 for eight in ten. It told them apart no better than one constant does. Hydrogenated silicon came out at a third of the measured value, and a bulk diamond-like carbon at under a tenth. Three carbon films read 0.8 to 1.5 at room temperature, and 0.4 to 0.9 at 100 K.", "cautions": ["Some of these results are doubtful; see the notes after them."], "at_300_k_w_per_m_k": 0.732, "along_x_y_and_z_at_300_k_w_per_m_k": [0.748, 0.605, 0.843], "by_temperature_w_per_m_k": {"100 K": 0.418, "150 K": 0.564, "200 K": 0.649, "250 K": 0.7, "300 K": 0.732, "400 K": 0.768, "500 K": 0.786, "600 K": 0.797}, "notes_on_the_results": {"cautions": ["In this cell, halving or doubling the Gaussian changes the value at 300 K by 10%.", "In this cell, halving or doubling the Gaussian changes the value at 100 K by 18%."]}}, "run_times": ["r²SCAN+rVV10 relaxation, perturbation theory and Allen–Feldman sums in our DFT code (98 atoms): 551 s on 16 vCPUs (Intel Xeon)."]}